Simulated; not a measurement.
{"formula": "Ag2GaAlTe4", "space_group": "I-4", "property": "orbital make-up of the electronic states", "method": {"name": "r²SCAN+rVV10, with Löwdin's projections of the states", "program": "our DFT code", "known_error": "In our tests on 61 crystals, our DFT code and VASP agreed within 0.05 eV on a centre and 1 point on a share nine times in ten, but another choice of orbitals often changes a share by 10 to 60% of itself, and typically moves a centre by 0.1 eV, or by 0.3 for an early metal's d and 0.7 for a metal's p."}, "notes": ["Our DFT code projects the states on free atoms' orbitals, made orthogonal by Löwdin's method, and our own script averages over energy, so counts and shares are approximate.", "A shell's centre is the mean energy of the middle 80% of its filled states, over all its element's atoms, and its marks are the means around their 10% and 90% points. Its count includes its share of the bonds, so a formally empty shell has one too.", "The shares of the highest filled and the lowest empty state are means over any states that are degenerate with them. Those within 0.3 eV can differ, since a flatter band nearby can outweigh that state.", "The rest of the states lies in shells that aren't named, such as most elements' outer s, or in no orbital, as between the atoms. Most metals' empty p shells aren't projected on, so their neighbours' counts and shares take in part of that weight.", "These states are calculated without spin–orbit coupling, which would split Te 5p.", "The remaining notes are on the crystal's structure and ground state.", "r²SCAN+rVV10 puts Cu's and Ag's filled d levels too high, so such a compound's gap is typically 0.6 to 1.1 eV too narrow, and can close.", "With spin–orbit coupling a gap in r²SCAN+rVV10 is usually too narrow, so it needn't be nearer the real one than the gap without."], "structure": {"cell": {"a": 6.338, "c": 12.03}, "sites": [["Ag", "2a", 0, 0, 0], ["Ag", "2c", 0, 0.5, 0.25], ["Ga", "2b", 0, 0, 0.5], ["Al", "2d", 0, 0.5, 0.75], ["Te", "8g", 0.2304, 0.25, 0.6254]], "relaxed_in": "r²SCAN+rVV10", "starting_structure": "a calculated one from the Open Quantum Materials Database"}, "values": {"filled_shells": {"Ag 4d": {"electrons_per_atom": 9.9, "centre_eV": -3.84, "lower_mark_eV": -4.5, "upper_mark_eV": -2.1}, "Ga 4s": {"electrons_per_atom": 1.2, "centre_eV": -7.27, "lower_mark_eV": -12.0, "upper_mark_eV": -4.1}, "Ga 4p": {"electrons_per_atom": 1.9, "centre_eV": null, "lower_mark_eV": null, "upper_mark_eV": -1.7}, "Al 3p": {"electrons_per_atom": 1.8, "centre_eV": null, "lower_mark_eV": null, "upper_mark_eV": -1.7}, "Te 5s": {"electrons_per_atom": 1.7, "centre_eV": -11.39, "lower_mark_eV": -12.1, "upper_mark_eV": -7.6}, "Te 5p": {"electrons_per_atom": 4.5, "centre_eV": -2.74, "lower_mark_eV": -5.3, "upper_mark_eV": -0.7}}, "shares_within_0.3_eV_of_the_valence_band_top_percent": {"Te 5p": 78, "Ag 4d": 16, "Ga 4p": 1, "Al 3p": 1, "the rest": 3}, "shares_within_0.3_eV_of_the_conduction_band_bottom_percent": {"Te 5p": 29, "Ga 4s": 27, "Te 5s": 15, "Al 3p": 7, "Ag 4d": 1, "the rest": 20}, "shares_of_the_highest_filled_state_percent": {"Te 5p": 81, "Ag 4d": 16, "the rest": 3}, "shares_of_the_lowest_empty_state_percent": {"Te 5s": 26, "Ga 4s": 22, "Te 5p": 14, "the rest": 38}}, "ground_state": {"method": "r²SCAN+rVV10", "program": "our DFT code", "energy_above_hull_meV_per_atom": 1, "magnetic_order": "none"}, "notes_on_the_results": {"notes": ["Part of Ga 4p lies far down, among the s bands, which pull its lower mark down to −11.4 eV, and can pull its centre too, which comes out at −4.91 eV, so neither is given as a value.", "Part of Al 3p lies far down, among the s bands, which pull its lower mark down to −11.4 eV, and can pull its centre too, which comes out at −5.05 eV, so neither is given as a value.", "Energies are from the valence-band top, and states are counted down to −12 eV, or −17 for Ga 4s, Ga 4p, Al 3p, Te 5s and Te 5p. A shell may have gaps between its marks, so its centre is a mean and needn't be a level. Weight in a distant band can pull a mark far out, and the centre too."]}, "run_times": {"this_property": ["Our DFT code, r²SCAN+rVV10 single point with density of states (8 atoms, 5×5×5 k-mesh, 10×10×10 k-mesh for the density of states): 25 s on 16 vCPUs (AMD EPYC)."]}}